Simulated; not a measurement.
{"formula": "SrIrCu2", "space_group": "R-3m", "property": "Mössbauer parameters", "of": {"nucleus": "193Ir"}, "method": {"name": "r²SCAN", "program": "dft", "known_error": "These runs use's own PAW data, which differ from the ground state's."}, "notes": ["Spin–orbit coupling is left out, which can move the gradients at and beside Ir. In our tests it moved some heavy elements' by next to nothing, and Bi's in Bi₂Se₃ by over half."], "values": {"sites": {"Ir": {"isomer_shift_mm_per_s": 0.74, "quadrupole_splitting_mm_per_s": 2.24, "Vzz_1e21_V_per_m2": 14.5, "asymmetry": 0, "Vzz_axis": "along c"}}}, "structure": {"cell": {"a": 4.251, "c": 15.318}, "sites": [["Sr", "3a", 0, 0, 0], ["Ir", "3b", 0, 0, 0.5], ["Cu", "6c", 0, 0, 0.1896]], "relaxed_in": "r²SCAN", "starting_structure": "a calculated one from the Alexandria database"}, "ground_state": {"method": "r²SCAN", "program": "dft", "energy_above_hull_meV_per_atom": 78, "magnetic_order": "none"}, "notes_on_the_results": {"notes": ["The parameters are for atoms at rest. Velocities are for the γ ray of 73 keV. The splitting has the sign of eQVzz, for the ground level's tabulated quadrupole moment Q of +751 mb (Stone, IAEA, INDC(NDS)-0833, 2021).", "By Löwdin's projections in the DFT code, Ir's d orbitals hold 8.37 electrons, and dxy + dx²−y² − (dxz + dyz)/2 − dz² is −0.29, with z along the axis of Vzz. These counts move charge from anions to cations, so they compare only between sites with like neighbours, and to about 0.03 electron. A positive imbalance makes Vzz more positive, but uneven p orbitals, which aren't counted, often outweigh it.", "The isomer shift is against Ir metal, from the density at the nucleus by a straight line that is fitted to the measured shifts of 7 sites. So few sites make the known error itself unsure, and five of them are complex ions, which we calculated in salts of our own choice."]}, "run_times": {"this_property": ["r²SCAN single point with electric field gradients (4 atoms, 16,000 k-points): 2.0 min on 4 vCPUs (Intel Xeon).", "r²SCAN single point with electric field gradients on a coarser k-mesh as a check (4 atoms, 5,292 k-points): 61 s on 4 vCPUs (Intel Xeon).", "r²SCAN single point (4 atoms, 3,125 k-points): 39 s on 4 vCPUs (Intel Xeon).", "Together these used 15 vCPU-minutes."]}}